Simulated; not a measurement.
{"formula": "La2Rh4Ga3Ge", "space_group": "P-4m2", "property": "Bader charges", "method": {"name": "r²SCAN, with Bader's analysis of the density", "program": "our DFT code", "known_error": "In our tests on over 100 crystals, our DFT code's and VASP's mean charges of an element differed by 0.01 e in the median, and by about 0.3 e at most, in perchlorates, where our DFT code's match a calculation with all the electrons."}, "notes": ["Sites are numbered by element in the order of the structure's list, and are given only where an element's atoms differ by 0.05 e or more.", "A Bader charge is not an oxidation state: in a salt it's usually smaller, and in an alloy it also counts how the atoms share the space.", "Our own script averages the atoms' charges, and gives any maximum of the density on a bond between two like atoms of a non-metal or metalloid to those atoms.", "Electrons between the atoms, as in an electride, count as an atom's unless the density has a maximum there."], "structure": {"cell": {"a": 4.369, "c": 9.844}, "sites": [["La", "2g", 0, 0.5, 0.242], ["Rh", "1a", 0, 0, 0], ["Rh", "1b", 0.5, 0.5, 0], ["Rh", "2g", 0, 0.5, 0.623], ["Ga", "1c", 0.5, 0.5, 0.5], ["Ga", "2g", 0, 0.5, 0.877], ["Ge", "1d", 0, 0, 0.5]], "relaxed_in": "r²SCAN", "starting_structure": "a calculated one from the Alexandria database"}, "values": {"mean_charges_e": {"La": 1.62, "Rh": -0.97, "Ga": 0.21, "Ge": -0.01}, "charges_of_unlike_sites_e": {"Rh1": -0.84, "Rh2": -0.85, "Rh3": -1.09, "Ga1": 0.28, "Ga2": 0.18}, "mean_basin_volumes_Å3": {"La": 21.1, "Rh": 21.0, "Ga": 14.8, "Ge": 17.1}}, "ground_state": {"method": "r²SCAN", "program": "our DFT code", "energy_above_hull_meV_per_atom": 37, "magnetic_order": "none"}, "run_times": {"this_property": ["Our DFT code, r²SCAN single point with Bader charges (10 atoms, 486 k-points): 42 s on 4 vCPUs (Intel Xeon)."]}}